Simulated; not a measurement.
{"formula": "TlCu5V3O13", "space_group": "P-1", "property": "magnetic ground state among collinear orders", "method": {"name": "r²SCAN", "program": "dft", "known_error": "On insulators without a U in our tests, it told rightly whether a magnet has a net moment or is an antiferromagnet in 124 of 135, missed measured ordered moments by 0.4 μB on average, and gave an order to 9 of 22 that really have none. Its competing phases and elements may have used any of our builds. Put on one zero, their energies agreed within 0.13 meV per atom in nine of ten, but about one magnetic run in fifty ended in another state."}, "notes": ["The moments are spins alone, and a site's is that within a sphere whose radius is about 0.4 of its atom's shortest bond.", "A label such as Cu1 counts that element's sites, in the structure's order.", "The values with spin–orbit coupling rest on a further run, with no atom moved and the spins started along c. All the others leave it out.", "r²SCAN binds monovalent Cu in oxides too weakly against divalent Cu and the metal, by about 0.1 eV for each Cu atom in our test against measurement. So it makes Cu₂O unstable against CuO and Cu, though the real one is stable."], "caution": "Some of these results are doubtful; see the notes after them.", "structure": {"cell": {"a": 6.094, "b": 8.222, "c": 10.733, "alpha": 97.59, "beta": 92.92, "gamma": 90.44}, "sites": [["Tl", "2i", 0.2477, 0.0216, 0.4054], ["Cu", "2i", 0.0054, 0.6018, 0.773], ["Cu", "2i", 0.2248, 0.1096, 0.1057], ["Cu", "2i", 0.257, 0.3085, 0.6486], ["Cu", "2i", 0.275, 0.3551, 0.9411], ["Cu", "2i", 0.4916, 0.3938, 0.2304], ["V", "2i", 0.2409, 0.6196, 0.4934], ["V", "2i", 0.255, 0.6833, 0.1184], ["V", "2i", 0.2603, 0.9726, 0.7914], ["O", "2i", 0.0054, 0.7234, 0.4652], ["O", "2i", 0.0192, 0.6245, 0.185], ["O", "2i", 0.0296, 0.8447, 0.7826], ["O", "2i", 0.2328, 0.3436, 0.1183], ["O", "2i", 0.2322, 0.8832, 0.112], ["O", "2i", 0.2478, 0.5498, 0.6572], ["O", "2i", 0.2552, 0.46, 0.381], ["O", "2i", 0.253, 0.0792, 0.6673], ["O", "2i", 0.2711, 0.5903, 0.9662], ["O", "2i", 0.2785, 0.1162, 0.9258], ["O", "2i", 0.4542, 0.7431, 0.4794], ["O", "2i", 0.481, 0.8451, 0.7813], ["O", "2i", 0.4921, 0.3657, 0.7996]], "relaxed_in": "r²SCAN", "starting_structure": "a measured one from the Crystallography Open Database"}, "values": {"magnetic_order": "antiferromagnetic", "kind_of_order_is_decided_in_this_method": true, "net_moment_μB_per_formula_unit": 0.0, "site_moments_μB": {"Cu1": [0.63, -0.63], "Cu2": [0.64, -0.64], "Cu3": [0.66, -0.66], "Cu4": [0.63, -0.63], "Cu5": [0.65, -0.65], "O1": [0.07, -0.07], "O2": [0.04, -0.04], "O4": [0.22, -0.22], "O5": [0.03, -0.03], "O6": [0.06, -0.06], "O8": [0.03, -0.03], "O9": [0.07, -0.07], "O10": [0.08, -0.08], "O12": [0.05, -0.05], "O13": [0.05, -0.05]}, "with_spin_orbit": {"sizes_of_spin_moments_μB": {"Cu": 0.64, "O": {"from": 0.0, "to": 0.22}}}, "without_it_on_the_same_k_points": {"sizes_of_spin_moments_μB": {"Cu": 0.64, "O": {"from": 0.0, "to": 0.22}}}, "list_of_orders": [{"order": "spins opposed in none of the Cu2–Cu4 pairs at 2.89 Å, all of the Cu1–Cu2 pairs at 2.93 Å, all of the Cu2–Cu5 pairs at 2.96 Å, all of the Cu1–Cu4 pairs at 3.54 Å, all of the Cu2–Cu2 pairs at 3.84 Å and none of the Cu1–Cu3 pairs at 4.89 Å", "energy_meV_per_magnetic_atom": -13.2}, {"order": "the ground state's order (spins opposed in none of the Cu2–Cu4 pairs at 2.89 Å, all of the Cu1–Cu2 pairs at 2.93 Å, none of the Cu2–Cu5 pairs at 2.96 Å, all of the Cu1–Cu4 pairs at 3.54 Å, all of the Cu2–Cu2 pairs at 3.84 Å and none of the Cu1–Cu3 pairs at 4.89 Å)", "energy_meV_per_magnetic_atom": -12.9}, {"order": "spins opposed in none of the Cu2–Cu4 pairs at 2.89 Å, all of the Cu1–Cu2 pairs at 2.93 Å, all of the Cu2–Cu5 pairs at 2.96 Å, all of the Cu1–Cu4 pairs at 3.54 Å, all of the Cu2–Cu2 pairs at 3.84 Å and all of the Cu1–Cu3 pairs at 4.89 Å", "energy_meV_per_magnetic_atom": -12.9}, {"order": "spins opposed in all of the Cu2–Cu4 pairs at 2.89 Å, none of the Cu1–Cu2 pairs at 2.93 Å, none of the Cu2–Cu5 pairs at 2.96 Å, all of the Cu1–Cu4 pairs at 3.54 Å, all of the Cu2–Cu2 pairs at 3.84 Å and all of the Cu1–Cu3 pairs at 4.89 Å", "energy_meV_per_magnetic_atom": -11.4}, {"order": "parallel spins", "energy_meV_per_magnetic_atom": 0}]}, "ground_state": {"method": "r²SCAN", "program": "dft", "energy_above_hull_meV_per_atom": 12}, "notes_on_the_results": {"notes": ["By their coarse meshes of k-points, the list's energies can be several meV off.", "Spins are parallel out to 2.88 Å, and opposed in all of the Cu1–Cu2 pairs at 2.95 Å and in none of the Cu2–Cu5 pairs at 2.96 Å.", "This is the lowest state found from 60 collinear starts. The list's distances and energies, per Cu, are from rougher runs with fewer k-points, on the structure relaxed from parallel spins. With the two compared states relaxed and with the full k-points, this state lies 15.1 meV per Cu below parallel spins. The order that is lowest in the list has no final run to set against this one, so the pattern of the opposed spins is in doubt. The list leaves out further states, from −12.8 up.", "Without a U, the gap in r²SCAN of a compound with moments on an open d shell can be several times too narrow."]}}